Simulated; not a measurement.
{"formula": "Cs2SrGeBr6", "space_group": "Fm-3m", "property": "effective masses", "method": {"name": "r²SCAN+rVV10 without spin–orbit coupling or phonons, as the bare bands' conductivity masses, averaged over each edge's carriers at 300 K", "program": "The DFT code and BoltzTraP2 26.3.1", "known_error": "In our tests against HSE06 with spin–orbit coupling, r²SCAN's mean masses were 8% off for the electrons of 12 semiconductors and 13% off for the holes of nine, which were mostly too light."}, "notes": ["The distance to the next band is the least at one k-point, among the states within 0.1 eV of the edge.", "The remaining notes are on the crystal's structure and ground state.", "The gap of a halide in r²SCAN+rVV10 is typically 25 to 35% too narrow, by our tests."], "values": {"electron_mass_mₑ": 0.49, "electron_density_of_states_mass_mₑ": 1.2, "effective_density_of_conduction_states_at_300_K_per_cm3": 3.2e+19, "conduction_bottom_at": "L", "distance_to_the_next_conduction_band_eV": 0.45, "hole_mass_mₑ": 0.96, "hole_density_of_states_mass_mₑ": 2.3, "effective_density_of_valence_states_at_300_K_per_cm3": 8.7e+19, "valence_top_at": "L", "distance_to_the_next_valence_band_eV": 0.95}, "structure": {"cell": {"a": 11.431}, "sites": [["Cs", "8c", 0.25, 0.25, 0.25], ["Sr", "4a", 0, 0, 0], ["Ge", "4b", 0.5, 0.5, 0.5], ["Br", "24e", 0.2586, 0, 0]], "relaxed_in": "r²SCAN+rVV10", "starting_structure": "a calculated one from the Alexandria database"}, "ground_state": {"method": "r²SCAN+rVV10", "program": "dft", "energy_above_hull_meV_per_atom": 47, "magnetic_order": "none"}, "run_times": {"this_property": ["r²SCAN+rVV10 single point with band energies, 2 runs (10 atoms, 3×3×3 k-mesh): 6 s (bands at 10 k-points) and 21 s (bands at 29 k-points) on 4 vCPUs.", "r²SCAN+rVV10 single point with band energies, 4 runs (10 atoms, 3×3×3 k-mesh): from 9 s (bands at 61 k-points) to 26 s (bands at 320 k-points) on 16 vCPUs, summing to 57 s.", "BoltzTraP2, band interpolation and Boltzmann transport (10 atoms, 2 bands, 209 irreducible k-points): 6 s on 4 vCPUs (AMD EPYC).", "Together these used 17 vCPU-minutes."]}}